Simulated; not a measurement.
{"formula": "Sr3PtSn3", "space_group": "C2/m", "property": "relaxed structure and formation energy", "method": {"name": "r²SCAN", "program": "dft", "known_error": "On alloys and other crystals with few anions or none in our tests, it missed measured formation enthalpies by 0.05 eV per atom and volumes by 1.5% on average. Its competing phases and elements may have used any of our builds. Put on one zero, their energies agreed within 0.13 meV per atom in nine of ten, but about one magnetic run in fifty ended in another state."}, "notes": ["A learned potential took the relaxation's first steps, and DFT finished it. No distortion of lower symmetry was looked for, except any that an order of spins or orbitals brings, so the crystal may be unstable against one.", "The values with spin–orbit coupling rest on a further run, with no atom moved. All the others leave it out.", "The hull is built from a list of measured and predicted phases of these elements, in the same method. Most of those were relaxed by a learned potential and then loosely by DFT, which in a few left the potential's cell as it was.", "In our tests the cohesive energies of 22 transition metals missed by 0.4 eV per atom on average, and a compound carries its elements' errors in proportion.", "The states at the Fermi level are averaged over about 0.1 eV.", "A label such as Sr1 counts that element's sites, in the structure's order.", "The formation energy is relative to fcc Sr (ferromagnetic in r²SCAN, unlike the real metal; the moments lower that metal by about 8 meV per Sr atom), fcc Pt and grey Sn.", "Our list of phases has no other structure of this formula, so none was compared.", "r²SCAN puts grey tin, the reference for Sn, about 0.1 eV per atom too far below white tin, the metal (against the real difference in Mehl et al., arXiv:2010.07168). So a metal's formation energy can be about 0.1 eV too high for each Sn atom, as our fit to measured intermetallics also finds, with a wide scatter. That changes its energy above the hull only where elemental Sn is a competing phase."], "structure": {"cell": {"a": 11.837, "b": 4.826, "c": 15.813, "beta": 109.9}, "sites": [["Sr", "4i", 0.0265, 0, 0.3858], ["Sr", "4i", 0.0994, 0, 0.9193], ["Sr", "4i", 0.2438, 0, 0.2374], ["Pt", "4i", 0.2541, 0, 0.6069], ["Sn", "4i", 0.343, 0, 0.4622], ["Sn", "4i", 0.3882, 0, 0.9218], ["Sn", "4i", 0.4592, 0, 0.7591]], "relaxed_in": "r²SCAN", "before_relaxation": {"source": "a calculated one from the Alexandria database", "space_group": "C2/m", "cell": {"a": 11.871, "b": 4.834, "c": 15.922, "beta": 109.81}, "sites": [["Sr", "4i", 0.0263, 0, 0.3853], ["Sr", "4i", 0.0992, 0, 0.9191], ["Sr", "4i", 0.2443, 0, 0.2378], ["Pt", "4i", 0.2539, 0, 0.6081], ["Sn", "4i", 0.3442, 0, 0.4632], ["Sn", "4i", 0.3874, 0, 0.922], ["Sn", "4i", 0.4596, 0, 0.7595]]}}, "values": {"formation_energy_eV_per_atom": -0.841, "energy_above_hull_meV_per_atom": 14, "cohesive_energy_eV_per_atom": 3.82, "band_gap_eV": 0.0, "states_at_fermi_level_per_eV_per_atom": 0.33, "unenhanced_sommerfeld_coefficient_mJ_per_K2_per_mol_of_atoms": 0.79, "density_g_per_cm3": 6.37, "volume_Å3_per_atom": 30.34, "magnetic_order": "none", "formation_energy_with_spin_orbit_eV_per_atom": -0.833, "band_gap_with_spin_orbit_eV": 0.0, "states_at_fermi_level_with_spin_orbit_per_eV_per_atom": 0.33, "dimensions_of_bonding": 3, "is_polar": false, "nearest_neighbours_Å": {"Pt–Sn": 2.74, "Sn–Sn": 2.94, "Sr–Sn": 3.34, "Sr–Pt": 3.36}, "neighbours": {"Sr1": "4 Pt (1 at 3.36, 2 at 3.52 and 1 at 3.62 Å), 7 Sn at 3.37 to 3.71 Å and 4 Sr (1 at 3.87, 1 at 4.03 and 2 at 4.15 Å)", "Sr2": "7 Sn at 3.40 to 3.49 Å and 6 Sr at 3.97 to 4.34 Å", "Sr3": "6 Sn at 3.34 to 3.50 Å, 2 Pt at 3.44 Å and 6 Sr at 3.97 to 4.31 Å", "Pt": "4 Sn (2 at 2.74, 1 at 2.78 and 1 at 2.83 Å) and 6 Sr at 3.36 to 3.62 Å", "Sn1": "3 Pt (2 at 2.74 and 1 at 2.83 Å), 6 Sr at 3.34 to 3.71 Å and 3 Sn (1 at 3.50 and 2 at 3.73 Å)", "Sn2": "2 Sn at 2.94 and 2.97 Å (107° apart) and 7 Sr (1 at 3.40, 4 at 3.45 and 2 at 3.49 Å)", "Sn3": "1 Pt at 2.78 Å, 1 Sn at 2.97 Å (Pt–Sn–Sn 109°) and 7 Sr at 3.37 to 3.50 Å"}, "lowest_mixture_of_other_formulas": [{"formula": "SrSn", "space_group": "Cmcm", "share_of_atoms": 0.571, "formation_energy_eV_per_atom": -0.795, "structure_is_from": "the Materials Project"}, {"formula": "SrPtSn", "space_group": "Pnma", "share_of_atoms": 0.429, "formation_energy_eV_per_atom": -0.934, "structure_is_from": "the Materials Project"}], "energy_above_that_mixture_meV_per_atom": 14}, "notes_on_the_results": {"notes": ["The relaxed crystal is itself among the listed phases, one from Alexandria.", "No moments survive from a start with parallel spins."]}, "run_times": {"relaxation_and_ground_state": ["The learned potential PET-MAD, first guess at the structure, which DFT may not use (14 atoms): 14 s on 4 vCPUs (AMD EPYC).", "r²SCAN single point (14 atoms, 25 k-points, spin-polarised): 24 s on 4 vCPUs (AMD EPYC).", "r²SCAN single point, 3 runs (14 atoms): from 9 s (108 k-points, light settings) to 20 s (240 k-points) on 16 vCPUs (AMD EPYC), summing to 44 s.", "r²SCAN relaxation (14 atoms, 120 k-points, 7 steps): 39 s on 16 vCPUs (AMD EPYC).", "r²SCAN single point with band energies (14 atoms, 120 k-points, bands at 168 k-points): 27 s on 16 vCPUs (AMD EPYC).", "r²SCAN single point with density of states (14 atoms, 54 k-points, 432-point k-mesh for the density of states): 26 s on 16 vCPUs (AMD EPYC).", "r²SCAN+SOC single point with density of states (14 atoms, 54 k-points, 432-point k-mesh for the density of states): 71 s on 16 vCPUs (AMD EPYC).", "Together these used 58 vCPU-minutes."]}}